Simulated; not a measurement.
{"formula": "La2MnSi2", "space_group": "C2/m", "property": "magnetic ground state among collinear orders", "method": {"name": "r²SCAN", "program": "dft", "known_error": "On metals of V to Ni other than oxides and halides in our tests, it told rightly whether a magnet has a net moment or is an antiferromagnet in 82 of 96, made strong magnets' net moments 14% too large on average, and gave moments to 13 of 22 that have no magnetic order. Its competing phases and elements may have used any of our builds. Put on one zero, their energies agreed within 0.13 meV per atom in nine of ten, but about one magnetic run in fifty ended in another state."}, "notes": ["The moments are spins alone, and a site's is that within a sphere whose radius is about 0.4 of its atom's shortest bond.", "A label such as La1 counts that element's sites, in the structure's order.", "Plain r²SCAN's moments in the antiferromagnetic metals that we tested were about right where the measured ones are large, but 1 to 2 μB too high where those are about 2 μB or less. Plain r²SCAN also gives moments, small or large, to many metals that have no magnetic order."], "caution": "Some of these results are doubtful; see the notes after them.", "values": {"magnetic_order": "antiferromagnetic", "kind_of_order_is_decided_in_this_method": true, "net_moment_μB_per_formula_unit": 0.0, "site_moments_μB": {"La1": [0.05, -0.05], "La2": [0.1, -0.1], "Mn": [3.77, -3.77]}, "list_of_orders": [{"order": "the ground state's order (spins opposed in all of the Mn–Mn pairs at 3.37 Å, all at 5.76 Å and all at 7.03 Å)", "energy_meV_per_magnetic_atom": -148}, {"order": "spins opposed in all of the Mn–Mn pairs at 3.37 Å, none at 5.76 Å and all at 7.03 Å", "energy_meV_per_magnetic_atom": -120}, {"order": "spins opposed in all of the Mn–Mn pairs at 3.37 Å, all at 5.76 Å and none at 7.03 Å", "energy_meV_per_magnetic_atom": -98}, {"order": "spins opposed in none of the Mn–Mn pairs at 3.37 Å, all at 5.76 Å and all at 7.03 Å", "energy_meV_per_magnetic_atom": -48}, {"order": "parallel spins", "energy_meV_per_magnetic_atom": 0}]}, "structure": {"cell": {"a": 11.655, "b": 4.395, "c": 10.523, "beta": 117.61}, "sites": [["La", "4i", 0.0015, 0, 0.1712], ["La", "4i", 0.1874, 0, 0.6006], ["Mn", "4i", 0.2786, 0, 0.1328], ["Si", "4i", 0.3438, 0, 0.9291], ["Si", "4i", 0.5025, 0, 0.385]], "relaxed_in": "r²SCAN", "starting_structure": "a calculated one from the Alexandria database"}, "ground_state": {"method": "r²SCAN", "program": "dft", "energy_above_hull_meV_per_atom": 9}, "notes_on_the_results": {"notes": ["By their coarse meshes of k-points, the list's energies can be several meV off.", "Spins are opposed in all of the Mn–Mn pairs at 3.37 Å and in none at 4.39 Å. The spins form alternating (001) layers, 2.5 to 6.8 Å apart.", "This is the lowest state found from 24 collinear starts. The list's distances and energies, per Mn, are from rougher runs with fewer k-points, on one structure close to the final one. With the two compared states relaxed and with the full k-points, this state lies 110 meV per Mn below parallel spins. The list leaves out further states, from −47 up."]}}